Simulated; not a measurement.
{"formula": "K2Mg3SiP4", "space_group": "C222", "property": "electric field gradients and quadrupole couplings", "method": {"name": "r²SCAN", "program": "dft", "known_error": "In our tests on 74 crystals, 83 quadrupole couplings of various elements lay typically 10% from the measured ones, and within 25% four times in five, though small ones can be far off."}, "notes": ["The gradients are for atoms at rest. Vzz is the tensor's principal value of largest size. A coupling is the size of eQVzz/h, for the isotope's tabulated quadrupole moment Q (Stone, IAEA, INDC(NDS)-0833, 2021). A site's number counts its element's sites in the structure's order.", "The remaining notes are on the crystal's structure and ground state.", "The gap in r²SCAN is typically 20 to 30% too narrow, by our tests."], "caution": "Some of these results are doubtful; see the notes after them.", "values": {"sites": {"K": {"Vzz_1e21_V_per_m2": -0.98, "asymmetry": 0.95, "isotope": "39K", "quadrupole_coupling_size_MHz": 1.43, "highest_NQR_line_MHz": 0.815}, "Mg1": {"Vzz_1e21_V_per_m2": 0.35, "asymmetry": 0.28, "Vzz_axis": "along b", "isotope": "25Mg", "quadrupole_coupling_size_MHz": 1.67, "highest_NQR_line_MHz": 0.493}, "Mg2": {"Vzz_1e21_V_per_m2": 1.77, "asymmetry": 0.0, "Vzz_axis": "along b", "isotope": "25Mg", "quadrupole_coupling_size_MHz": 8.52, "highest_NQR_line_MHz": 2.55}, "Mg3": {"Vzz_1e21_V_per_m2": 0.33, "asymmetry": 0.31, "Vzz_axis": "along b", "isotope": "25Mg", "quadrupole_coupling_size_MHz": 1.57, "highest_NQR_line_MHz": 0.463}, "Si": {"Vzz_1e21_V_per_m2": 0.34, "asymmetry": 0.04}, "P": {"Vzz_1e21_V_per_m2": 6.83, "asymmetry": 0.39}}}, "structure": {"cell": {"a": 5.907, "b": 13.879, "c": 5.921}, "sites": [["K", "4k", 0.25, 0.25, 0.2652], ["Mg", "2a", 0, 0, 0], ["Mg", "2b", 0, 0.5, 0], ["Mg", "2c", 0.5, 0, 0.5], ["Si", "2d", 0, 0, 0.5], ["P", "8l", 0.2239, 0.0987, 0.7244]], "relaxed_in": "r²SCAN", "starting_structure": "a calculated one, made by putting other elements into a structure from the Materials Project or the Crystallography Open Database and relaxing it with the learned potential PET-OMat"}, "ground_state": {"method": "r²SCAN", "program": "dft", "energy_above_hull_meV_per_atom": 29, "magnetic_order": "none"}, "notes_on_the_results": {"notes": ["Where the asymmetry is near 1, Vzz's sign and axis say little."]}, "run_times": {"this_property": ["r²SCAN single point with electric field gradients (10 atoms, 160 k-points): 27 s on 4 vCPUs (Intel Xeon)."]}}